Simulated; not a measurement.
{"formula": "KBaBiO4", "space_group": "I4mm", "property": "relaxed structure and formation energy", "method": {"name": "r²SCAN", "program": "dft", "known_error": "On oxides and halides in our tests, it missed measured formation enthalpies by 0.07 eV per atom and volumes by 1% on average. Its competing phases and elements may have used any of our builds. Put on one zero, their energies agreed within 0.13 meV per atom in nine of ten, but about one magnetic run in fifty ended in another state."}, "notes": ["A learned potential took the relaxation's first steps, and DFT finished it. No distortion of lower symmetry was looked for, except any that an order of spins or orbitals brings, so the crystal may be unstable against one.", "The values with spin–orbit coupling rest on a further run, with no atom moved. All the others leave it out. In our tests on four compounds of Pb, formation energies lay 0.12 eV per atom below measured enthalpies on average without the coupling, and 0.03 below with it.", "The hull is built from a list of measured and predicted phases of these elements, in the same method. Most of those were relaxed by a learned potential and then loosely by DFT, which in a few left the potential's cell as it was.", "Without spin–orbit coupling, which lowers free atoms of Tl, Pb, Bi and Po, the cohesive energy is too high.", "A label such as O1 counts that element's sites, in the structure's order.", "The formation energy is relative to bcc K, bcc Ba, rhombohedral Bi and O₂ molecules.", "Our list of phases has no other structure of this formula, so none was compared.", "The gap in r²SCAN is typically 20 to 30% too narrow, by our tests."], "structure": {"cell": {"a": 4.254, "c": 13.274}, "sites": [["K", "2a", 0, 0, 0], ["Ba", "2a", 0, 0, 0.2975], ["Bi", "2a", 0, 0, 0.643], ["O", "2a", 0, 0, 0.4907], ["O", "2a", 0, 0, 0.7991], ["O", "4b", 0, 0.5, 0.1553]], "relaxed_in": "r²SCAN", "before_relaxation": {"source": "a calculated one from the Alexandria database", "space_group": "I4mm", "cell": {"a": 4.332, "c": 13.474}, "sites": [["K", "2a", 0, 0, 0], ["Ba", "2a", 0, 0, 0.2968], ["Bi", "2a", 0, 0, 0.6435], ["O", "2a", 0, 0, 0.4901], ["O", "2a", 0, 0, 0.8005], ["O", "4b", 0, 0.5, 0.1584]]}}, "values": {"formation_energy_eV_per_atom": -1.836, "energy_above_hull_meV_per_atom": 0, "cohesive_energy_eV_per_atom": 4.2, "band_gap_eV": 1.47, "gap_is_direct": false, "least_direct_gap_eV": 1.91, "density_g_per_cm3": 6.21, "volume_Å3_per_atom": 17.16, "magnetic_order": "none", "formation_energy_with_spin_orbit_eV_per_atom": -1.77, "band_gap_with_spin_orbit_eV": 1.51, "least_direct_gap_with_spin_orbit_eV": 1.91, "dimensions_of_bonding": 3, "is_polar": true, "nearest_neighbours_Å": {"Bi–O": 2.02, "Ba–O": 2.56, "K–O": 2.67}, "neighbours": {"K": "9 O (1 at 2.67, 4 at 2.96 and 4 at 3.01 Å)", "Ba": "9 O (1 at 2.56, 4 at 2.84 and 4 at 3.01 Å)", "Bi": "6 O (1 at 2.02, 1 at 2.07 and 4 at 2.13 Å) [BiO₆ octahedron, angles 86 to 94°]", "O1": "1 Bi at 2.02 Å, 1 Ba at 2.56 Å and 4 K at 3.01 Å", "O2": "1 Bi at 2.07 Å, 1 K at 2.67 Å and 4 Ba at 3.01 Å", "O3": "2 Bi at 2.13 Å (171° apart), 2 Ba at 2.84 Å and 2 K at 2.96 Å"}, "shortest_distances_of_other_pairs_Å": {"K–Bi": 3.56, "Ba–Bi": 3.64, "K–Ba": 3.95}, "lowest_mixture_of_other_formulas": [{"formula": "KBa2Bi2O7", "space_group": "I4mm", "share_of_atoms": 0.686, "formation_energy_eV_per_atom": -1.901, "structure_is_from": "the Materials Project"}, {"formula": "K3BiO4", "space_group": "P-1", "share_of_atoms": 0.152, "formation_energy_eV_per_atom": -1.434, "structure_is_from": "the Materials Project"}, {"formula": "KBa3BiO6", "space_group": "R-3c", "share_of_atoms": 0.105, "formation_energy_eV_per_atom": -2.251, "structure_is_by_analogy": true}, {"formula": "KO2", "space_group": "P2_1/c", "share_of_atoms": 0.057, "formation_energy_eV_per_atom": -0.941, "structure_is_from": "the Materials Project"}], "energy_above_that_mixture_meV_per_atom": -24}, "notes_on_the_results": {"notes": ["Through its 9 O, Ba shares faces with 4 Ba and 4 Bi, and corners with 4 Ba and 1 Bi. Through its 6 O, Bi shares faces with 4 Ba, and corners with 1 Ba and 4 Bi (Bi–O–Bi 171°). That count leaves out K.", "The relaxed crystal is itself among the listed phases, one from Alexandria.", "No moments survive from a start with parallel spins.", "The band gap is indirect, from the zone-boundary point k = (0.5, 0.5, 0) to Γ. The least direct gap lies at Γ. Here k is in the reciprocal axes of the conventional cell."]}, "run_times": {"relaxation_and_ground_state": ["The learned potential PET-MAD, first guess at the structure, which DFT may not use (7 atoms): 14 s on 4 vCPUs (AMD EPYC).", "r²SCAN single point, 3 runs (7 atoms): from 7 s (288 k-points) to 13 s (72 k-points, spin-polarised) on 4 vCPUs (Intel Xeon), summing to 29 s.", "r²SCAN relaxation (7 atoms, 72 k-points, 5 steps): 5 s on 4 vCPUs (Intel Xeon 6975P-C).", "r²SCAN single point with band energies, 2 runs (7 atoms, 72 k-points): 6 s (bands at 7 k-points) and 7 s (bands at 54 k-points) on 4 vCPUs (Intel Xeon 6975P-C).", "r²SCAN+SOC single point with band energies (7 atoms, 75 k-points, bands at 9 k-points): 22 s on 4 vCPUs (Intel Xeon Platinum 8175M).", "Together these used 5.5 vCPU-minutes."]}}